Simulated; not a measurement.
{"series": "A molecule breaks one of a surface atom's bonds (the etchant: H₂O; the surface: Ge(111), with one H on each top Ge atom; the site: 1; the bond: to H; the atom's end groups: H; the atom's bonds to the solid: 3)", "what_changes": "the proton's relay", "about": "These values are gathered from the members' own records, and the series may have further members that aren't given here. A pair of members is compared in the methods that have both. The methods disagree on it if two put it in opposite orders, each by more than any stated margin, and it's otherwise too close to tell if one is within that margin. Signs are counted likewise. A percentage is null where the mean size is within the margin. Agreement between methods doesn't show that they're right.", "quantities": [{"quantity": "the barrier from the lowest earlier minimum on the surface to the saddle, in eV", "methods_and_checks": ["Plane-wave PAW DFT on slabs in VASP 6.6.1, with no zero-point terms. A learned potential proposed the structures, r²SCAN+rVV10 converged them, and any other method is a single point on those. Where 17 saddles from the same search were set against experiments, mostly for small molecules on silicon and metals, r²SCAN+rVV10's energy from the gas was off by 0.38 eV on average (70% of their mean size), and too low in 16. Against seven measured activation energies of eliminations from silanes, halodisilanes and germanes in the gas, r²SCAN+rVV10 with zero-point terms was off by 0.18 eV on average (8%), and missed our mark on the changes between like reactions (0.28 eV off, or about 100% of their mean size). On those molecules ωB97M-V (7%) and CCSD(T) (5%) met our marks. The highest step of one atom's removal didn't predict the measured activation energies of eight whole etches of Si and SiO₂, and missed our mark. Three of those, all by halogens or their atoms, had a stage for which no path to a stable product was found, and the other five were off by 0.8 eV on average (about 80%). These checks, and any counts of repeated searches, are from calculations in our DFT code, another code. The quickest 26 of 28 steps that were searched afresh in both codes had the same sort of outcome, though in one a search found only a part of the path. Their r²SCAN+rVV10 barriers and other energies differed by a mean 0.018 eV (under 2%), and by at most 0.05 eV but for two reaction energies (0.13 and 0.28 eV), whose searches probably found different products. The other 2 weren't compared. RPBE has no dispersion term, so can put a state that dispersion binds, as it does a large adsorbed molecule, far too high. The methods' agreement is therefore also counted without it. A value “on a cluster” is a hybrid's on the slab, corrected to the named method on a cluster that is cut from it, and so isn't independent of that hybrid's."], "members": [{"member": "H₂O", "r²SCAN+rVV10": 1.55, "CCSD(T) on a cluster": 2.08, "HSE06-D3(BJ)": 1.72, "rev-vdW-DF2": 1.45, "RPBE": 1.7, "ωB97M-V on a cluster": 1.97}, {"member": "NH₃", "r²SCAN+rVV10": 1.31, "CCSD(T) on a cluster": 1.74, "HSE06-D3(BJ)": 1.45, "rev-vdW-DF2": 1.22, "RPBE": 1.48, "ωB97M-V on a cluster": 1.66}, {"member": "none", "r²SCAN+rVV10": 1.72, "CCSD(T) on a cluster": 2.09, "HSE06-D3(BJ)": 1.85, "rev-vdW-DF2": 1.61, "RPBE": 1.83, "ωB97M-V on a cluster": 1.96}], "agreement": {"margin": 0.03, "all methods but CCSD(T) on a cluster and RPBE and ωB97M-V on a cluster": {"on_each_member's_sign": {"agree": 3, "disagree": 0}, "on_each_pair's_order": {"agree": 3, "disagree": 0}}, "all methods": {"on_each_member's_sign": {"agree": 3, "disagree": 0}, "on_each_pair's_order": {"agree": 2, "disagree": 0, "too_close_to_tell": 1}}, "HSE06-D3(BJ) against r²SCAN+rVV10": {"on_each_member's_sign": {"agree": 3, "disagree": 0}, "on_each_pair's_order": {"agree": 3, "disagree": 0}, "mean_difference": 0.147, "mean_absolute_difference_as_percent_of_the_mean_size": 9.6, "mean_absolute_difference_in_changes_between_members_as_percent_of_their_mean_size": 9.8}, "rev-vdW-DF2 against r²SCAN+rVV10": {"on_each_member's_sign": {"agree": 3, "disagree": 0}, "on_each_pair's_order": {"agree": 3, "disagree": 0}, "mean_difference": -0.1, "mean_absolute_difference_as_percent_of_the_mean_size": 6.6, "mean_absolute_difference_in_changes_between_members_as_percent_of_their_mean_size": 4.9}, "CCSD(T) on a cluster against r²SCAN+rVV10": {"on_each_member's_sign": {"agree": 3, "disagree": 0}, "on_each_pair's_order": {"agree": 2, "disagree": 0, "too_close_to_tell": 1}, "mean_difference": 0.443, "mean_absolute_difference_as_percent_of_the_mean_size": 29.0, "mean_absolute_difference_in_changes_between_members_as_percent_of_their_mean_size": 39.0}, "RPBE against r²SCAN+rVV10": {"on_each_member's_sign": {"agree": 3, "disagree": 0}, "on_each_pair's_order": {"agree": 3, "disagree": 0}, "mean_difference": 0.143, "mean_absolute_difference_as_percent_of_the_mean_size": 9.4, "mean_absolute_difference_in_changes_between_members_as_percent_of_their_mean_size": 14.6}, "ωB97M-V on a cluster against r²SCAN+rVV10": {"on_each_member's_sign": {"agree": 3, "disagree": 0}, "on_each_pair's_order": {"agree": 2, "disagree": 0, "too_close_to_tell": 1}, "mean_difference": 0.337, "mean_absolute_difference_as_percent_of_the_mean_size": 22.1, "mean_absolute_difference_in_changes_between_members_as_percent_of_their_mean_size": 43.9}}}, {"quantity": "the largest rise on the whole way from the reactants to the products, any desorption included, in eV", "methods_and_checks": ["Plane-wave PAW DFT on slabs in VASP 6.6.1, with no zero-point terms. A learned potential proposed the structures, r²SCAN+rVV10 converged them, and any other method is a single point on those. Where 17 saddles from the same search were set against experiments, mostly for small molecules on silicon and metals, r²SCAN+rVV10's energy from the gas was off by 0.38 eV on average (70% of their mean size), and too low in 16. Against seven measured activation energies of eliminations from silanes, halodisilanes and germanes in the gas, r²SCAN+rVV10 with zero-point terms was off by 0.18 eV on average (8%), and missed our mark on the changes between like reactions (0.28 eV off, or about 100% of their mean size). On those molecules ωB97M-V (7%) and CCSD(T) (5%) met our marks. The highest step of one atom's removal didn't predict the measured activation energies of eight whole etches of Si and SiO₂, and missed our mark. Three of those, all by halogens or their atoms, had a stage for which no path to a stable product was found, and the other five were off by 0.8 eV on average (about 80%). These checks, and any counts of repeated searches, are from calculations in our DFT code, another code. The quickest 26 of 28 steps that were searched afresh in both codes had the same sort of outcome, though in one a search found only a part of the path. Their r²SCAN+rVV10 barriers and other energies differed by a mean 0.018 eV (under 2%), and by at most 0.05 eV but for two reaction energies (0.13 and 0.28 eV), whose searches probably found different products. The other 2 weren't compared. RPBE has no dispersion term, so can put a state that dispersion binds, as it does a large adsorbed molecule, far too high. The methods' agreement is therefore also counted without it. A value “on a cluster” is a hybrid's on the slab, corrected to the named method on a cluster that is cut from it, and so isn't independent of that hybrid's."], "members": [{"member": "H₂O", "r²SCAN+rVV10": 1.55, "CCSD(T) on a cluster": 2.08, "HSE06-D3(BJ)": 1.72, "rev-vdW-DF2": 1.45, "RPBE": 1.73, "ωB97M-V on a cluster": 1.97}, {"member": "NH₃", "r²SCAN+rVV10": 1.31, "CCSD(T) on a cluster": 1.74, "HSE06-D3(BJ)": 1.45, "rev-vdW-DF2": 1.22, "RPBE": 1.48, "ωB97M-V on a cluster": 1.66}, {"member": "none", "r²SCAN+rVV10": 1.72, "CCSD(T) on a cluster": 2.09, "HSE06-D3(BJ)": 1.85, "rev-vdW-DF2": 1.61, "RPBE": 1.88, "ωB97M-V on a cluster": 1.96}], "agreement": {"margin": 0.03, "all methods but CCSD(T) on a cluster and RPBE and ωB97M-V on a cluster": {"on_each_member's_sign": {"agree": 3, "disagree": 0}, "on_each_pair's_order": {"agree": 3, "disagree": 0}}, "all methods": {"on_each_member's_sign": {"agree": 3, "disagree": 0}, "on_each_pair's_order": {"agree": 2, "disagree": 0, "too_close_to_tell": 1}}, "HSE06-D3(BJ) against r²SCAN+rVV10": {"on_each_member's_sign": {"agree": 3, "disagree": 0}, "on_each_pair's_order": {"agree": 3, "disagree": 0}, "mean_difference": 0.147, "mean_absolute_difference_as_percent_of_the_mean_size": 9.6, "mean_absolute_difference_in_changes_between_members_as_percent_of_their_mean_size": 9.8}, "rev-vdW-DF2 against r²SCAN+rVV10": {"on_each_member's_sign": {"agree": 3, "disagree": 0}, "on_each_pair's_order": {"agree": 3, "disagree": 0}, "mean_difference": -0.1, "mean_absolute_difference_as_percent_of_the_mean_size": 6.6, "mean_absolute_difference_in_changes_between_members_as_percent_of_their_mean_size": 4.9}, "CCSD(T) on a cluster against r²SCAN+rVV10": {"on_each_member's_sign": {"agree": 3, "disagree": 0}, "on_each_pair's_order": {"agree": 2, "disagree": 0, "too_close_to_tell": 1}, "mean_difference": 0.443, "mean_absolute_difference_as_percent_of_the_mean_size": 29.0, "mean_absolute_difference_in_changes_between_members_as_percent_of_their_mean_size": 39.0}, "RPBE against r²SCAN+rVV10": {"on_each_member's_sign": {"agree": 3, "disagree": 0}, "on_each_pair's_order": {"agree": 3, "disagree": 0}, "mean_difference": 0.17, "mean_absolute_difference_as_percent_of_the_mean_size": 11.1, "mean_absolute_difference_in_changes_between_members_as_percent_of_their_mean_size": 4.9}, "ωB97M-V on a cluster against r²SCAN+rVV10": {"on_each_member's_sign": {"agree": 3, "disagree": 0}, "on_each_pair's_order": {"agree": 2, "disagree": 0, "too_close_to_tell": 1}, "mean_difference": 0.337, "mean_absolute_difference_as_percent_of_the_mean_size": 22.1, "mean_absolute_difference_in_changes_between_members_as_percent_of_their_mean_size": 43.9}}}, {"quantity": "the saddle's energy from the gas, in eV", "methods_and_checks": ["Plane-wave PAW DFT on slabs in VASP 6.6.1, with no zero-point terms. A learned potential proposed the structures, r²SCAN+rVV10 converged them, and any other method is a single point on those. Where 17 saddles from the same search were set against experiments, mostly for small molecules on silicon and metals, r²SCAN+rVV10's energy from the gas was off by 0.38 eV on average (70% of their mean size), and too low in 16. Against seven measured activation energies of eliminations from silanes, halodisilanes and germanes in the gas, r²SCAN+rVV10 with zero-point terms was off by 0.18 eV on average (8%), and missed our mark on the changes between like reactions (0.28 eV off, or about 100% of their mean size). On those molecules ωB97M-V (7%) and CCSD(T) (5%) met our marks. The highest step of one atom's removal didn't predict the measured activation energies of eight whole etches of Si and SiO₂, and missed our mark. Three of those, all by halogens or their atoms, had a stage for which no path to a stable product was found, and the other five were off by 0.8 eV on average (about 80%). These checks, and any counts of repeated searches, are from calculations in our DFT code, another code. The quickest 26 of 28 steps that were searched afresh in both codes had the same sort of outcome, though in one a search found only a part of the path. Their r²SCAN+rVV10 barriers and other energies differed by a mean 0.018 eV (under 2%), and by at most 0.05 eV but for two reaction energies (0.13 and 0.28 eV), whose searches probably found different products. The other 2 weren't compared. RPBE has no dispersion term, so can put a state that dispersion binds, as it does a large adsorbed molecule, far too high. The methods' agreement is therefore also counted without it. A value “on a cluster” is a hybrid's on the slab, corrected to the named method on a cluster that is cut from it, and so isn't independent of that hybrid's."], "members": [{"member": "H₂O", "r²SCAN+rVV10": 1.02, "CCSD(T) on a cluster": 1.65, "HSE06-D3(BJ)": 1.24, "rev-vdW-DF2": 0.96, "RPBE": 1.73, "ωB97M-V on a cluster": 1.49}, {"member": "NH₃", "r²SCAN+rVV10": 0.73, "CCSD(T) on a cluster": 1.25, "HSE06-D3(BJ)": 0.9, "rev-vdW-DF2": 0.68, "RPBE": 1.47, "ωB97M-V on a cluster": 1.14}, {"member": "none", "r²SCAN+rVV10": 1.59, "CCSD(T) on a cluster": 1.99, "HSE06-D3(BJ)": 1.72, "rev-vdW-DF2": 1.48, "RPBE": 1.88, "ωB97M-V on a cluster": 1.85}], "agreement": {"margin": 0.03, "all methods but CCSD(T) on a cluster and RPBE and ωB97M-V on a cluster": {"on_each_member's_sign": {"agree": 3, "disagree": 0}, "on_each_pair's_order": {"agree": 3, "disagree": 0}}, "all methods": {"on_each_member's_sign": {"agree": 3, "disagree": 0}, "on_each_pair's_order": {"agree": 3, "disagree": 0}}, "HSE06-D3(BJ) against r²SCAN+rVV10": {"on_each_member's_sign": {"agree": 3, "disagree": 0}, "on_each_pair's_order": {"agree": 3, "disagree": 0}, "mean_difference": 0.173, "mean_absolute_difference_as_percent_of_the_mean_size": 15.6, "mean_absolute_difference_in_changes_between_members_as_percent_of_their_mean_size": 10.5}, "rev-vdW-DF2 against r²SCAN+rVV10": {"on_each_member's_sign": {"agree": 3, "disagree": 0}, "on_each_pair's_order": {"agree": 3, "disagree": 0}, "mean_difference": -0.0733, "mean_absolute_difference_as_percent_of_the_mean_size": 6.6, "mean_absolute_difference_in_changes_between_members_as_percent_of_their_mean_size": 7.0}, "CCSD(T) on a cluster against r²SCAN+rVV10": {"on_each_member's_sign": {"agree": 3, "disagree": 0}, "on_each_pair's_order": {"agree": 3, "disagree": 0}, "mean_difference": 0.517, "mean_absolute_difference_as_percent_of_the_mean_size": 46.4, "mean_absolute_difference_in_changes_between_members_as_percent_of_their_mean_size": 26.7}, "RPBE against r²SCAN+rVV10": {"on_each_member's_sign": {"agree": 3, "disagree": 0}, "on_each_pair's_order": {"agree": 3, "disagree": 0}, "mean_difference": 0.58, "mean_absolute_difference_as_percent_of_the_mean_size": 52.1, "mean_absolute_difference_in_changes_between_members_as_percent_of_their_mean_size": 52.3}, "ωB97M-V on a cluster against r²SCAN+rVV10": {"on_each_member's_sign": {"agree": 3, "disagree": 0}, "on_each_pair's_order": {"agree": 3, "disagree": 0}, "mean_difference": 0.38, "mean_absolute_difference_as_percent_of_the_mean_size": 34.1, "mean_absolute_difference_in_changes_between_members_as_percent_of_their_mean_size": 24.4}}}, {"quantity": "the adsorption energy, in eV", "methods_and_checks": ["Plane-wave PAW DFT on slabs in VASP 6.6.1, with no zero-point terms. A learned potential proposed the structures, r²SCAN+rVV10 converged them, and any other method is a single point on those. Where 17 saddles from the same search were set against experiments, mostly for small molecules on silicon and metals, r²SCAN+rVV10's energy from the gas was off by 0.38 eV on average (70% of their mean size), and too low in 16. Against seven measured activation energies of eliminations from silanes, halodisilanes and germanes in the gas, r²SCAN+rVV10 with zero-point terms was off by 0.18 eV on average (8%), and missed our mark on the changes between like reactions (0.28 eV off, or about 100% of their mean size). On those molecules ωB97M-V (7%) and CCSD(T) (5%) met our marks. The highest step of one atom's removal didn't predict the measured activation energies of eight whole etches of Si and SiO₂, and missed our mark. Three of those, all by halogens or their atoms, had a stage for which no path to a stable product was found, and the other five were off by 0.8 eV on average (about 80%). These checks, and any counts of repeated searches, are from calculations in our DFT code, another code. The quickest 26 of 28 steps that were searched afresh in both codes had the same sort of outcome, though in one a search found only a part of the path. Their r²SCAN+rVV10 barriers and other energies differed by a mean 0.018 eV (under 2%), and by at most 0.05 eV but for two reaction energies (0.13 and 0.28 eV), whose searches probably found different products. The other 2 weren't compared. RPBE has no dispersion term, so can put a state that dispersion binds, as it does a large adsorbed molecule, far too high. The methods' agreement is therefore also counted without it. A value “on a cluster” is a hybrid's on the slab, corrected to the named method on a cluster that is cut from it, and so isn't independent of that hybrid's."], "members": [{"member": "H₂O", "r²SCAN+rVV10": -0.54, "CCSD(T) on a cluster": -0.43, "HSE06-D3(BJ)": -0.48, "rev-vdW-DF2": -0.48, "RPBE": 0.03, "ωB97M-V on a cluster": -0.47}, {"member": "NH₃", "r²SCAN+rVV10": -0.59, "CCSD(T) on a cluster": -0.49, "HSE06-D3(BJ)": -0.55, "rev-vdW-DF2": -0.54, "RPBE": 0.0, "ωB97M-V on a cluster": -0.53}, {"member": "none", "r²SCAN+rVV10": -0.13, "CCSD(T) on a cluster": -0.1, "HSE06-D3(BJ)": -0.13, "rev-vdW-DF2": -0.13, "RPBE": 0.04, "ωB97M-V on a cluster": -0.11}], "agreement": {"margin": 0.03, "all methods but CCSD(T) on a cluster and RPBE and ωB97M-V on a cluster": {"on_each_member's_sign": {"agree": 3, "disagree": 0}, "on_each_pair's_order": {"agree": 3, "disagree": 0}}, "all methods": {"on_each_member's_sign": {"agree": 0, "disagree": 1, "too_close_to_tell": 2}, "on_each_pair's_order": {"agree": 1, "disagree": 0, "too_close_to_tell": 2}}, "HSE06-D3(BJ) against r²SCAN+rVV10": {"on_each_member's_sign": {"agree": 3, "disagree": 0}, "on_each_pair's_order": {"agree": 3, "disagree": 0}, "mean_difference": 0.0333, "mean_absolute_difference_as_percent_of_the_mean_size": 7.9, "mean_absolute_difference_in_changes_between_members_as_percent_of_their_mean_size": 13.0}, "rev-vdW-DF2 against r²SCAN+rVV10": {"on_each_member's_sign": {"agree": 3, "disagree": 0}, "on_each_pair's_order": {"agree": 3, "disagree": 0}, "mean_difference": 0.0367, "mean_absolute_difference_as_percent_of_the_mean_size": 8.7, "mean_absolute_difference_in_changes_between_members_as_percent_of_their_mean_size": 13.0}, "CCSD(T) on a cluster against r²SCAN+rVV10": {"on_each_member's_sign": {"agree": 3, "disagree": 0}, "on_each_pair's_order": {"agree": 3, "disagree": 0}, "mean_difference": 0.08, "mean_absolute_difference_as_percent_of_the_mean_size": 19.0, "mean_absolute_difference_in_changes_between_members_as_percent_of_their_mean_size": 17.4}, "RPBE against r²SCAN+rVV10": {"on_each_member's_sign": {"agree": 0, "disagree": 1, "too_close_to_tell": 2}, "on_each_pair's_order": {"agree": 1, "disagree": 0, "too_close_to_tell": 2}, "mean_difference": 0.443, "mean_absolute_difference_as_percent_of_the_mean_size": 105.6, "mean_absolute_difference_in_changes_between_members_as_percent_of_their_mean_size": 91.3}, "ωB97M-V on a cluster against r²SCAN+rVV10": {"on_each_member's_sign": {"agree": 3, "disagree": 0}, "on_each_pair's_order": {"agree": 3, "disagree": 0}, "mean_difference": 0.05, "mean_absolute_difference_as_percent_of_the_mean_size": 11.9, "mean_absolute_difference_in_changes_between_members_as_percent_of_their_mean_size": 10.9}}}, {"quantity": "the reaction energy, in eV", "methods_and_checks": ["Plane-wave PAW DFT on slabs in VASP 6.6.1, with no zero-point terms. A learned potential proposed the structures, r²SCAN+rVV10 converged them, and any other method is a single point on those. Where 17 saddles from the same search were set against experiments, mostly for small molecules on silicon and metals, r²SCAN+rVV10's energy from the gas was off by 0.38 eV on average (70% of their mean size), and too low in 16. Against seven measured activation energies of eliminations from silanes, halodisilanes and germanes in the gas, r²SCAN+rVV10 with zero-point terms was off by 0.18 eV on average (8%), and missed our mark on the changes between like reactions (0.28 eV off, or about 100% of their mean size). On those molecules ωB97M-V (7%) and CCSD(T) (5%) met our marks. The highest step of one atom's removal didn't predict the measured activation energies of eight whole etches of Si and SiO₂, and missed our mark. Three of those, all by halogens or their atoms, had a stage for which no path to a stable product was found, and the other five were off by 0.8 eV on average (about 80%). These checks, and any counts of repeated searches, are from calculations in our DFT code, another code. The quickest 26 of 28 steps that were searched afresh in both codes had the same sort of outcome, though in one a search found only a part of the path. Their r²SCAN+rVV10 barriers and other energies differed by a mean 0.018 eV (under 2%), and by at most 0.05 eV but for two reaction energies (0.13 and 0.28 eV), whose searches probably found different products. The other 2 weren't compared. RPBE has no dispersion term, so can put a state that dispersion binds, as it does a large adsorbed molecule, far too high. The methods' agreement is therefore also counted without it. A value “on a cluster” is a hybrid's on the slab, corrected to the named method on a cluster that is cut from it, and so isn't independent of that hybrid's. A relay comes back unchanged, so it can't change this energy. Any differences here only show which forms of the surface and the product each case's search found."], "members": [{"member": "H₂O", "r²SCAN+rVV10": -0.03, "CCSD(T) on a cluster": 0.07, "HSE06-D3(BJ)": 0.11, "rev-vdW-DF2": -0.07, "RPBE": 0.1, "ωB97M-V on a cluster": 0.06}, {"member": "NH₃", "r²SCAN+rVV10": -0.03, "CCSD(T) on a cluster": 0.06, "HSE06-D3(BJ)": 0.11, "rev-vdW-DF2": -0.05, "RPBE": 0.12, "ωB97M-V on a cluster": 0.06}, {"member": "none", "r²SCAN+rVV10": -0.03, "CCSD(T) on a cluster": 0.07, "HSE06-D3(BJ)": 0.11, "rev-vdW-DF2": -0.07, "RPBE": 0.1, "ωB97M-V on a cluster": 0.06}], "agreement": {"margin": 0.03, "all methods but CCSD(T) on a cluster and RPBE and ωB97M-V on a cluster": {"on_each_member's_sign": {"agree": 0, "disagree": 3}, "on_each_pair's_order": {"agree": 0, "disagree": 0, "too_close_to_tell": 3}}, "all methods": {"on_each_member's_sign": {"agree": 0, "disagree": 3}, "on_each_pair's_order": {"agree": 0, "disagree": 0, "too_close_to_tell": 3}}, "HSE06-D3(BJ) against r²SCAN+rVV10": {"on_each_member's_sign": {"agree": 0, "disagree": 0, "too_close_to_tell": 3}, "on_each_pair's_order": {"agree": 0, "disagree": 0, "too_close_to_tell": 3}, "mean_difference": 0.14, "mean_absolute_difference_as_percent_of_the_mean_size": null, "mean_absolute_difference_in_changes_between_members_as_percent_of_their_mean_size": null}, "rev-vdW-DF2 against r²SCAN+rVV10": {"on_each_member's_sign": {"agree": 0, "disagree": 0, "too_close_to_tell": 3}, "on_each_pair's_order": {"agree": 0, "disagree": 0, "too_close_to_tell": 3}, "mean_difference": -0.0333, "mean_absolute_difference_as_percent_of_the_mean_size": null, "mean_absolute_difference_in_changes_between_members_as_percent_of_their_mean_size": null}, "CCSD(T) on a cluster against r²SCAN+rVV10": {"on_each_member's_sign": {"agree": 0, "disagree": 0, "too_close_to_tell": 3}, "on_each_pair's_order": {"agree": 0, "disagree": 0, "too_close_to_tell": 3}, "mean_difference": 0.0967, "mean_absolute_difference_as_percent_of_the_mean_size": null, "mean_absolute_difference_in_changes_between_members_as_percent_of_their_mean_size": null}, "RPBE against r²SCAN+rVV10": {"on_each_member's_sign": {"agree": 0, "disagree": 0, "too_close_to_tell": 3}, "on_each_pair's_order": {"agree": 0, "disagree": 0, "too_close_to_tell": 3}, "mean_difference": 0.137, "mean_absolute_difference_as_percent_of_the_mean_size": null, "mean_absolute_difference_in_changes_between_members_as_percent_of_their_mean_size": null}, "ωB97M-V on a cluster against r²SCAN+rVV10": {"on_each_member's_sign": {"agree": 0, "disagree": 0, "too_close_to_tell": 3}, "on_each_pair's_order": {"agree": 0, "disagree": 0, "too_close_to_tell": 3}, "mean_difference": 0.09, "mean_absolute_difference_as_percent_of_the_mean_size": null, "mean_absolute_difference_in_changes_between_members_as_percent_of_their_mean_size": null}}}]}